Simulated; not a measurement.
{"formula": "Mg8SnBi2", "space_group": "C2/m", "property": "electric field gradients and quadrupole couplings", "method": {"name": "r²SCAN", "program": "dft", "known_error": "In our tests on 74 crystals, 83 quadrupole couplings of various elements lay typically 10% from the measured ones, and within 25% four times in five, though small ones can be far off."}, "notes": ["The gradients are for atoms at rest. Vzz is the tensor's principal value of largest size. A coupling is the size of eQVzz/h, for the isotope's tabulated quadrupole moment Q (Stone, IAEA, INDC(NDS)-0833, 2021, and for Bi arXiv:2503.19488). A site's number counts its element's sites in the structure's order. The gradients are calculated with harder PAW data than usual, which can change the gradients at elements other than Bi by about a tenth.", "Spin–orbit coupling is left out, which can move the gradients at and beside Sn and Bi. In our tests it moved some heavy elements' by next to nothing, and Bi's in Bi₂Se₃ by over half."], "caution": "Some of these results are doubtful; see the notes after them.", "structure": {"cell": {"a": 16.139, "b": 4.485, "c": 7.6, "beta": 105.63}, "sites": [["Mg", "4i", 0.0924, 0, 0.4501], ["Mg", "4i", 0.1755, 0, 0.9065], ["Mg", "4i", 0.3702, 0, 0.8285], ["Mg", "4i", 0.4602, 0, 0.2801], ["Sn", "2a", 0, 0, 0], ["Bi", "4i", 0.2717, 0, 0.3077]], "relaxed_in": "r²SCAN", "starting_structure": "a calculated one from the Alexandria database"}, "values": {"sites": {"Mg1": {"Vzz_1e21_V_per_m2": 0.47, "asymmetry": 0.79, "isotope": "25Mg", "quadrupole_coupling_size_MHz": 2.28, "highest_NQR_line_MHz": 0.623}, "Mg2": {"Vzz_1e21_V_per_m2": 0.25, "asymmetry": 0.21, "isotope": "25Mg", "quadrupole_coupling_size_MHz": 1.21, "highest_NQR_line_MHz": 0.361}, "Mg3": {"Vzz_1e21_V_per_m2": 0.69, "asymmetry": 0.15, "isotope": "25Mg", "quadrupole_coupling_size_MHz": 3.34, "highest_NQR_line_MHz": 0.997}, "Mg4": {"Vzz_1e21_V_per_m2": -0.64, "asymmetry": 0.23, "isotope": "25Mg", "quadrupole_coupling_size_MHz": 3.07, "highest_NQR_line_MHz": 0.911}, "Sn": {"Vzz_1e21_V_per_m2": 8.77, "asymmetry": 0.17}, "Bi": {"Vzz_1e21_V_per_m2": -11.3, "asymmetry": 0.89, "Vzz_axis": "along b", "isotope": "209Bi", "quadrupole_coupling_size_MHz": 115, "highest_NQR_line_MHz": 17.9}}}, "ground_state": {"method": "r²SCAN", "program": "dft", "energy_above_hull_meV_per_atom": 113, "magnetic_order": "none"}, "notes_on_the_results": {"notes": ["By Löwdin's projections, Bi's p orbital along the axis of Vzz holds 1.54 electrons, and the two across it 1.50 each on average. These counts move charge from anions to cations, so they compare only between sites with like neighbours, and to about 0.03 electron. In our tests an imbalance of under 0.2 electron followed the gradient poorly.", "At Mg1, Mg2, Mg3, Mg4 and Sn, a coarser mesh of k-points may change the gradient by up to a quarter, or by 0.04 × 10²¹ V/m² where it is small.", "Where the asymmetry is near 1, Vzz's sign and axis say little."]}, "run_times": {"this_property": ["r²SCAN single point with electric field gradients, 2 runs (11 atoms, 800 eV cutoff): 28 s (392 k-points) and 54 s (768 k-points) on 16 vCPUs (AMD EPYC).", "r²SCAN single point (11 atoms, 392 k-points): 22 s on 16 vCPUs (AMD EPYC).", "Together these used 28 vCPU-minutes."]}}